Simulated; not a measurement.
{"defect": "a vacancy of O", "place": "5.6 Å into the amorphous SiO₂ from interface 1, amorphous Y₂O₃ under amorphous SiO₂", "stack": "amorphous Y₂O₃ on amorphous SiO₂", "series": ["the O vacancy in a stack of amorphous Y₂O₃ on amorphous SiO₂, by its depth at interface 1, amorphous Y₂O₃ under amorphous SiO₂"], "model": "The clean cell has 205 atoms and is 11.0 × 11.0 Å in the plane. It repeats 12 Å of amorphous Y₂O₃ and 13 Å of amorphous SiO₂, with no vacuum. The periodic stack has 12 Å of amorphous Y₂O₃ and 13 Å of amorphous SiO₂, with two abrupt interfaces and no hydrogen. Both glasses were melted and quenched together, with walls to keep their cations from mixing, on the learned potential NEP89, and then annealed on the learned potential PET-MAD, while a restraint kept the layers from polarising along the normal. This one was chosen from 8 that r²SCAN relaxed, by their energies, gaps, built-in fields and odd coordinations. r²SCAN aged it by keeping whichever of 770 local disturbances lowered it, and relaxed its atoms and its period at a fixed area. The disorder of so small a cell leaves a built-in field of about 0.5 V/nm in the amorphous Y₂O₃, in r²SCAN. It is one model of many possible local structures.", "method": "Plane-wave PAW DFT in our DFT code, with waves that fade out about a cutoff of 510 eV and end at 561, the one k-point (¼, ¼, ¼) and 0.01 eV of Gaussian smearing. The meta-GGA r²SCAN and the screened hybrid HSE06 each relaxed all the atoms, at a fixed lattice. The learned potential PET-MAD, which knows no charge, relaxed 48 starts near this site and proposed 14 forms. Rough neutral single points, and then the relaxed states' orbitals, suggested which charges could be stable with the Fermi level between about -1.4 and 6.0 eV on HSE06's scale below. No charge past ±4 was tried, nor past ±2 in a cell that differs from the clean one only by an O atom or an added H. r²SCAN relaxed the likeliest forms, and some that were built by rule, with the charge +2, +1 or 0. In each charge that it held, it also relaxed any new form among the lowest two that another learned potential found from those forms and 32 or more distortions. That search had two rounds, whose starts and forms are counted together, repeats included. The second had more and other distortions, and handed up to twice as many forms to r²SCAN. HSE06 relaxed the lowest of them and further starts, with the charge +2, +1 or 0. Each charge's lowest state was then solved again, in every functional, with a free spin and a search for lower electronic states. A charge counts only if it stays at the defect. Its periodic images are removed by this study's own solution of Komsa and Pasquarello's model, with a Gaussian charge and a fitted dipole between layers of calculated permittivity, lined up at the far atoms. As a check, HSE06 relaxed each state again in a cell of twice the area, without that search. A layer's band edges are calculated apart, in the same functional on a k-mesh, and lined up by the potential at its inner atoms. They are the bulk material's, and lack a thin layer's confinement, though a monolayer's are those of the lone sheet. A crystal's have r²SCAN's shift from spin–orbit coupling, which nothing else has, and a glass's lie in the tails of its bands. No energy has vibrations or temperature.", "known_errors": "Against 10 measured levels of dangling bonds at Si and SiC under SiO₂, HSE06 was 0.58 eV off on average (28% of the gap). That failed our check, as it did no better between like cases than predicting no change. On Si its +1/0 levels were on average 0.31 eV too low (28%), and its 0/−1 levels 0.13 eV too high (12%). On SiC those of a C adatom over a second-layer C, which may not be the measured centre, were 2.01 eV too high (62%). Against 46 measured levels of main-group defects in bulk crystals, placed in the middle of such stacks' channels, HSE06 gave a value for 43, and was 0.13 eV off on average (7% of the gap). That missed our marks, but beat predicting no change between like cases. Against 24 measured levels of transition metals placed likewise, HSE06 was 0.18 eV off on average (13% of the gap). That passed our check. Against 9 measured levels in insulators, which are less surely assigned, HSE06 gave a value for 7, and was 0.54 eV off on average (8% of the insulator's calculated gap), mostly too low. That missed our marks, but beat predicting no change between like cases. Against 36 measured valence offsets at insulators, HSE06 was 0.73 eV off on average (36% of their size), mostly too low. That missed our marks, but beat predicting no change between like cases. HSE06's isotropic hyperfine couplings were a median of 22% from 9 measured ones. That missed our marks, but beat predicting no change between like cases. A 4×4 k-mesh moved r²SCAN's formation energies of seven defects by up to 0.03 eV (about 1%) in a stack on Si that is 12 Å wide, and a Si vacancy's by 0.18 eV (about 5%) in one of 11 Å. The search for forms had one round unless the method says two, and it can miss a lower one, above all in a glass. After one round, a harder search put some charge over 0.1 eV lower in r²SCAN in 18 of 70 random defects, by 0.55 eV on average (19% of those formation energies) and up to 1.3. After two, a third round did so in 8 of 50 others, by 0.47 eV on average (23% of those formation energies) and up to 1.0. A state with fewer than two unpaired electrons had our DFT code's light search for lower electronic states, and its standard one lowered none of 180 such states. In 139 defects, VASP's r²SCAN levels on the same structures differed by 0.02 eV on average (0.8% of the first layer's HSE06 gap).", "notes": ["In HSE06 these atoms have left their sites in the clean stack, by up to 1.7 Å: in charge +2 and +1, O97. The energies and levels of such a charge include that rearrangement.", "In HSE06 the far atoms' potential fits the model of charge +2 poorly, so its correction is less sure.", "The defect may have further levels in its own layer's wider gap, since a charge whose orbital lies in the bands of amorphous Y₂O₃ can't be kept on it here."], "conventions": "Edges, levels and orbitals count from each functional's own valence edge of amorphous Y₂O₃, where that layer comes nearest to the defect. A formation energy has the Fermi level there, and exchanges atoms with O₂ molecules. Atoms keep their numbers in the clean stack. The near atoms' places count from the defect's centre, with z across the layers. Each is at its periodic image nearest that, so a bond may cross the cell's edge. An IAO charge is an atom's charge in our DFT code's intrinsic atomic orbitals. A distortion includes any shift of whole layers against each other, which so small a cell can exaggerate.", "the_site_in_the_clean_stack_in_HSE06": {"atoms": [{"atom": "O62", "bonds_angstrom": ["Si 1.602", "Si 1.609"], "bond_angles_degrees": [131.0], "iao_charge": -0.91}], "distances_between_its_neighbours_angstrom": [2.92]}, "band_edges_eV": {"HSE06": {"amorphous Y₂O₃": {"valence": 0.0, "conduction": 5.15}, "amorphous SiO₂": {"valence": -1.42, "conduction": 6.05}}, "HISS": {"amorphous Y₂O₃": {"valence": 0.0, "conduction": 5.89}, "amorphous SiO₂": {"valence": -1.66, "conduction": 6.88}}, "TASK": {"amorphous Y₂O₃": {"valence": 0.0, "conduction": 5.53}, "amorphous SiO₂": {"valence": -1.52, "conduction": 6.98}}, "r²SCAN": {"amorphous Y₂O₃": {"valence": 0.0, "conduction": 4.19}, "amorphous SiO₂": {"valence": -1.25, "conduction": 5.11}}}, "lowest held charges as the Fermi level rises through the gap of amorphous Y₂O₃": {"HSE06": ["+2", "0"], "HISS": ["+2", "0"], "TASK": ["+2", "0"], "r²SCAN": ["+2", "0"]}, "charge_transition_levels": [{"charges": "+2/+1", "eV": {"HSE06": 2.7, "HISS": 3.1, "TASK": 2.73, "r²SCAN": 1.91}, "against amorphous Y₂O₃": {"in the gap": ["HSE06", "HISS", "TASK", "r²SCAN"]}, "in_HSE06": {"both_charges_can_be_the_lowest": false, "mass_weighted_distortion_angstrom_root_u": 13.1, "note": "The two charges differ in their bonds, so the distortion and any relaxation energy include that rebonding, which may have a barrier.", "from the edges of amorphous Y₂O₃, eV": {"over_valence": 2.7, "under_conduction": 2.46}, "from the edges of amorphous SiO₂, eV": {"over_valence": 4.12, "under_conduction": 3.35}, "eV in a cell of twice the area": 2.56}}, {"charges": "+2/0", "eV": {"HSE06": 1.67, "HISS": 2.1, "TASK": 1.36, "r²SCAN": 0.96}, "against amorphous Y₂O₃": {"in the gap": ["HSE06", "HISS", "TASK", "r²SCAN"]}, "in_HSE06": {"both_charges_can_be_the_lowest": true, "mass_weighted_distortion_angstrom_root_u": 19.9, "note": "The two charges differ in their bonds, so the distortion and any relaxation energy include that rebonding, which may have a barrier.", "from the edges of amorphous Y₂O₃, eV": {"over_valence": 1.67, "under_conduction": 3.48}, "from the edges of amorphous SiO₂, eV": {"over_valence": 3.1, "under_conduction": 4.37}, "eV in a cell of twice the area": 1.62}}, {"charges": "+1/0", "eV": {"HSE06": 0.65, "HISS": 1.1, "TASK": -0.02, "r²SCAN": 0.0}, "against amorphous Y₂O₃": {"in the gap": ["HSE06", "HISS", "r²SCAN"], "under the valence edge": ["TASK"]}, "in_HSE06": {"both_charges_can_be_the_lowest": false, "mass_weighted_distortion_angstrom_root_u": 13.8, "note": "The two charges differ in their bonds, so the distortion and any relaxation energy include that rebonding, which may have a barrier.", "from the edges of amorphous Y₂O₃, eV": {"over_valence": 0.65, "under_conduction": 4.5}, "from the edges of amorphous SiO₂, eV": {"over_valence": 2.08, "under_conduction": 5.39}, "at the fixed atoms of charge +1": {"vertical_level_eV": 5.29, "relaxation_energy_eV": 4.63}, "eV in a cell of twice the area": 0.68}}], "U = E(q+1) + E(q−1) − 2E(q), in eV, by q": {"+1": {"HSE06": -2.04, "HISS": -2.0, "TASK": -2.74, "r²SCAN": -1.91}}, "charge_states": [{"charge": "+2", "formation_energy_eV": {"HSE06": 1.76, "HISS": 1.3, "r²SCAN": 3.36}, "in_HSE06": {"net_spin_moment_mu_B": 0, "atoms": [{"atom": "Si127", "bonds_angstrom": {"O65": 1.563, "O138": 1.605, "O97": 1.642, "O52": 1.752}, "bond_angles_degrees": [99.8, 105.1, 110.3, 111.5, 113.2, 116.9], "iao_charge": 1.82, "iao_charge_in_the_clean_stack": 1.84}, {"atom": "Si116", "bonds_angstrom": {"O48": 1.59, "O172": 1.596, "O156": 1.603, "O52": 1.797}, "bond_angles_degrees": [95.2, 107.2, 108.8, 112.6, 114.9, 116.3], "iao_charge": 1.84, "iao_charge_in_the_clean_stack": 1.85}, {"atom": "Y9", "bonds_angstrom": {"O176": 2.155, "O175": 2.266, "O145": 2.276, "O79": 2.287, "O143": 2.411, "O44": 2.77}, "iao_charge": 1.25, "iao_charge_in_the_clean_stack": 1.23}, {"atom": "O72", "bonds_angstrom": {"Y15": 2.12, "Y24": 2.185, "Y25": 2.236}, "bond_angles_degrees": [102.0, 102.6, 153.6], "iao_charge": -0.79, "iao_charge_in_the_clean_stack": -0.83}, {"atom": "Y11", "bonds_angstrom": {"O197": 2.163, "O137": 2.195, "O154": 2.232, "O73": 2.251, "O166": 2.355}, "iao_charge": 1.39, "iao_charge_in_the_clean_stack": 1.36}, {"atom": "O97", "bonds_angstrom": {"Si135": 1.64, "Si127": 1.642}, "bond_angles_degrees": [111.8], "iao_charge": -0.89, "iao_charge_in_the_clean_stack": -0.91}, {"atom": "Y25", "bonds_angstrom": {"O96": 2.139, "O72": 2.236, "O141": 2.299, "O60": 2.345, "O41": 2.347, "O204": 2.439}, "iao_charge": 1.22, "iao_charge_in_the_clean_stack": 1.21}, {"atom": "O90", "bonds_angstrom": {"Y6": 2.136, "Y4": 2.168, "Y39": 2.255, "Y1": 2.51}, "bond_angles_degrees": [88.5, 94.9, 101.3, 102.2, 136.2, 143.2], "iao_charge": -0.74, "iao_charge_in_the_clean_stack": -0.75}], "distances_across_the_defect_angstrom": {"Si127–Si116": 3.2}, "new_bonds_angstrom": {"Y3–O196": 2.62, "Y6–O147": 2.85, "Y9–O44": 2.77, "Y25–O72": 2.24, "O52–Si116": 1.8, "O97–Si127": 1.64}, "broken_bonds_angstrom": {"Y9–O72": 3.37, "Y11–O97": 3.68, "Y25–O90": 3.27, "Y37–O44": 3.64, "Y38–O92": 3.22}, "largest_move_of_a_host_atom_angstrom": {"within 5 Å": 1.74, "beyond": 0.95}, "included_correction_for_periodic_images_eV": 0.42, "near_atoms_angstrom": {"Si116": [1.12, 1.34, 0.08], "O172": [-0.38, 1.85, -0.08], "O52": [1.27, 0.47, 1.65], "O48": [1.72, 0.6, -1.19], "Si127": [0.63, -1.09, 2.1], "O138": [1.24, -1.99, 0.91], "O65": [-0.93, -1.06, 2.23], "O80": [1.36, -1.51, -2.54], "O156": [2.0, 2.6, 0.53], "Si131": [2.02, -0.06, -2.7], "Si122": [-0.93, 3.28, -0.67], "O203": [-0.64, -2.99, -1.94], "O174": [-2.57, -2.51, 1.09], "Si107": [-2.06, -2.18, 2.58], "Si105": [2.31, 1.08, 3.03], "Si133": [2.67, -2.78, 0.95], "O97": [1.18, -1.53, 3.58], "Si114": [3.58, 2.64, 0.17], "Si135": [2.79, -1.8, 3.58], "O73": [-1.96, -1.65, 5.93], "O154": [0.54, -0.6, 6.69], "Y11": [-0.17, -2.71, 6.79], "O166": [1.25, -4.42, 6.02], "O137": [-1.69, -4.0, 7.71], "Y6": [4.44, -1.74, 7.47], "O197": [0.84, -3.13, 8.66], "O44": [3.74, 2.62, -8.65], "Y15": [4.78, 0.64, -8.83], "O90": [3.78, -1.79, 9.5], "O60": [3.61, -1.02, -9.77], "Y1": [4.25, 0.67, 9.65], "O79": [-4.76, 4.04, -8.74], "Y39": [1.95, -1.98, 10.8], "O145": [3.83, -5.47, -9.28], "Y4": [4.71, -3.61, 10.23], "O41": [-4.98, 0.08, 10.8], "O96": [3.22, -0.05, 11.5], "O72": [-5.37, 0.8, -10.76], "Y9": [4.97, 4.11, -10.64], "O141": [-4.84, -2.6, 11.46], "Y25": [4.84, -1.03, -11.77], "Y24": [-3.89, 1.53, 12.07], "O175": [3.08, 3.9, -11.88], "O204": [3.44, -3.01, -12.05], "O176": [-4.84, -5.12, -10.9], "O143": [-5.17, 3.3, 11.52]}}, "change of HSE06's formation energy in a cell of twice the area, eV": 0.1, "higher_forms_without_the_electronic_search": {"HSE06": [{"eV_higher": 0.06, "net_spin_moment_mu_B": 0, "new_bonds_angstrom": {"Y6–O147": 2.81, "O97–Si127": 1.68, "Si116–O161": 1.85}, "broken_bonds_angstrom": {"Y11–O97": 3.4}}], "r²SCAN": [{"eV_higher": 0.06, "net_spin_moment_mu_B": 0, "new_bonds_angstrom": {"Y6–O147": 2.76, "O97–Si127": 1.68, "Si116–O161": 1.86}, "broken_bonds_angstrom": {"Y11–O97": 3.37}}, {"eV_higher": 0.71, "net_spin_moment_mu_B": 0, "new_bonds_angstrom": {"Y25–O72": 2.76, "O76–Si127": 1.78, "Si116–O161": 1.82}, "broken_bonds_angstrom": {"Y4–O46": 3.13}}]}}, {"charge": "+1", "formation_energy_eV": {"HSE06": 4.46, "HISS": 4.4, "r²SCAN": 5.27}, "in_HSE06": {"net_spin_moment_mu_B": 1, "atoms": [{"atom": "Si127", "bonds_angstrom": {"O65": 1.571, "O52": 1.616, "O138": 1.623, "O97": 1.679}, "bond_angles_degrees": [105.0, 106.5, 108.9, 110.7, 112.9, 112.9], "iao_charge": 1.81, "iao_charge_in_the_clean_stack": 1.84}, {"atom": "Si116", "bonds_angstrom": {"O172": 1.627, "O156": 1.634, "O48": 1.64}, "bond_angles_degrees": [103.0, 105.4, 113.1], "iao_charge": 1.41, "iao_charge_in_the_clean_stack": 1.85}, {"atom": "Y9", "bonds_angstrom": {"O176": 2.149, "O175": 2.263, "O79": 2.278, "O145": 2.286, "O143": 2.407, "O44": 2.864}, "iao_charge": 1.25, "iao_charge_in_the_clean_stack": 1.23}, {"atom": "O72", "bonds_angstrom": {"Y15": 2.111, "Y24": 2.189, "Y25": 2.297}, "bond_angles_degrees": [100.4, 100.6, 151.1], "iao_charge": -0.8, "iao_charge_in_the_clean_stack": -0.83}, {"atom": "Y11", "bonds_angstrom": {"O197": 2.179, "O137": 2.205, "O73": 2.231, "O154": 2.239, "O166": 2.336}, "iao_charge": 1.39, "iao_charge_in_the_clean_stack": 1.36}, {"atom": "O97", "bonds_angstrom": {"Si135": 1.632, "Si127": 1.679}, "bond_angles_degrees": [108.2], "iao_charge": -0.9, "iao_charge_in_the_clean_stack": -0.91}, {"atom": "Y37", "bonds_angstrom": {"O196": 2.185, "O144": 2.234, "O155": 2.261, "O92": 2.32, "O180": 2.338, "O202": 2.529}, "iao_charge": 1.37, "iao_charge_in_the_clean_stack": 1.36}, {"atom": "O44", "bonds_angstrom": {"Y3": 2.237, "Y15": 2.237, "Y34": 2.251, "Y9": 2.864}, "bond_angles_degrees": [78.3, 98.0, 110.4, 112.6, 122.2, 130.7], "iao_charge": -0.83, "iao_charge_in_the_clean_stack": -0.82}], "distances_across_the_defect_angstrom": {"Si127–Si116": 3.76}, "new_bonds_angstrom": {"Y3–O196": 2.77, "Y6–O147": 2.85, "Y9–O44": 2.86, "Y25–O72": 2.3, "O97–Si127": 1.68}, "broken_bonds_angstrom": {"Y9–O72": 3.19, "Y11–O97": 3.32, "Y37–O44": 3.39}, "largest_move_of_a_host_atom_angstrom": {"within 5 Å": 1.33, "beyond": 0.79}, "hirshfeld_spins": {"Si116": 0.67}, "hyperfine_couplings_MHz": [{"atom": "Si116", "isotope": "Si-29", "isotropic": -1232.4, "principal_values": [-1355.6, -1171.3, -1170.5]}, {"atom": "O172", "isotope": "O-17", "isotropic": -105.4, "principal_values": [-120.1, -98.6, -97.4]}, {"atom": "O48", "isotope": "O-17", "isotropic": -52.2, "principal_values": [-79.1, -39.3, -38.0]}, {"atom": "O156", "isotope": "O-17", "isotropic": -47.8, "principal_values": [-64.9, -39.5, -38.9]}], "localised_orbitals": [{"eV": 1.14, "spin": "up", "filling": 1.0, "share_on_the_near_atoms": 0.97, "largest_shares": {"Si116": 0.61, "O48": 0.11}}, {"eV": 4.59, "spin": "down", "filling": 0.0, "share_on_the_near_atoms": 0.92, "largest_shares": {"Si116": 0.55, "O48": 0.09}}], "included_correction_for_periodic_images_eV": 0.08, "near_atoms_angstrom": {"Si116": [0.81, 1.17, -0.52], "O172": [-0.64, 1.91, -0.53], "O52": [1.38, 0.25, 2.23], "O138": [1.25, -2.1, 1.12], "O48": [1.49, 1.07, -2.01], "Si127": [0.71, -1.22, 2.38], "O156": [1.75, 2.22, 0.32], "O65": [-0.86, -1.16, 2.47], "O80": [1.25, -1.41, -2.64], "O203": [-0.7, -2.91, -1.97], "Si131": [1.79, -0.01, -3.17], "Si122": [-1.04, 3.45, -0.79], "O174": [-2.51, -2.51, 1.16], "Si133": [2.72, -2.76, 1.05], "Si107": [-2.02, -2.25, 2.67], "Si114": [3.3, 2.56, 0.08], "Si105": [2.27, 0.89, 3.44], "O97": [1.21, -1.9, 3.83], "O92": [1.31, 0.49, -4.61], "O202": [3.44, -0.26, -3.42], "Si135": [2.83, -1.98, 3.83], "O73": [-1.91, -1.65, 5.97], "Y37": [3.34, 0.95, -5.63], "O154": [0.52, -0.52, 6.73], "O196": [2.97, 3.1, -5.55], "Y11": [-0.1, -2.67, 6.79], "O166": [1.32, -4.36, 6.04], "O144": [1.9, 0.66, -7.31], "O180": [5.48, 1.82, -5.23], "O155": [4.89, -0.25, -6.76], "O137": [-1.63, -3.99, 7.68], "Y34": [1.5, 2.4, -8.44], "O197": [0.89, -3.08, 8.69], "O44": [3.74, 2.62, -8.56], "Y3": [4.4, 4.47, -7.5], "Y15": [4.78, 0.66, -8.86], "O79": [-4.74, 4.03, -8.75], "O145": [3.86, -5.5, -9.32], "O72": [-5.47, 0.92, -10.81], "Y9": [5.03, 4.07, -10.67], "Y24": [-3.87, 1.52, 12.08], "Y25": [4.85, -1.04, -11.79], "O175": [3.13, 3.86, -11.88], "O176": [-4.8, -5.14, -10.91], "O143": [-5.1, 3.31, 11.49]}}, "change of HSE06's formation energy in a cell of twice the area, eV": -0.03, "higher_forms_without_the_electronic_search": {"r²SCAN": [{"eV_higher": 0.52, "net_spin_moment_mu_B": 1}, {"eV_higher": 0.77, "net_spin_moment_mu_B": 1, "new_bonds_angstrom": {"Si116–O161": 1.84}}, {"eV_higher": 0.99, "net_spin_moment_mu_B": 1, "new_bonds_angstrom": {"Y6–O147": 2.76, "Y13–O78": 2.76, "O97–Si127": 1.69}, "broken_bonds_angstrom": {"Y11–O97": 3.36}}]}}, {"charge": "0", "formation_energy_eV": {"HSE06": 5.11, "HISS": 5.5, "r²SCAN": 5.28}, "in_HSE06": {"net_spin_moment_mu_B": 0, "atoms": [{"atom": "Si127", "bonds_angstrom": {"O52": 1.623, "O138": 1.623, "O65": 1.631, "Si116": 2.362}, "bond_angles_degrees": [91.6, 106.1, 106.7, 108.9, 109.1, 132.1], "iao_charge": 1.4, "iao_charge_in_the_clean_stack": 1.84}, {"atom": "Si116", "bonds_angstrom": {"O172": 1.623, "O156": 1.628, "O48": 1.63, "Si127": 2.362}, "bond_angles_degrees": [100.5, 103.6, 103.8, 112.7, 112.9, 120.5], "iao_charge": 1.41, "iao_charge_in_the_clean_stack": 1.85}], "distances_across_the_defect_angstrom": {"Si127–Si116": 2.36}, "new_bonds_angstrom": {"Si116–Si127": 2.36}, "largest_move_of_a_host_atom_angstrom": {"within 5 Å": 0.32, "beyond": 0.18}, "localised_orbitals": [{"eV": -0.65, "spin": "both", "filling": 1.0, "share_on_the_near_atoms": 0.55, "largest_shares": {"Si127": 0.14, "Si116": 0.13, "O52": 0.06, "O48": 0.05}}], "included_correction_for_periodic_images_eV": 0.0, "near_atoms_angstrom": {"Si116": [0.57, 1.16, -0.49], "Si127": [0.59, -0.54, 1.15], "O172": [-0.86, 1.92, -0.6], "O138": [1.3, -1.86, 0.53], "O65": [-0.56, -1.08, 2.17], "O48": [1.26, 0.92, -1.94], "O52": [1.67, 0.28, 2.05], "O156": [1.54, 2.27, 0.21], "O80": [1.24, -1.46, -2.78], "O174": [-2.4, -2.42, 1.08], "O203": [-0.73, -2.88, -2.01], "Si131": [1.72, 0.0, -3.2], "Si107": [-1.76, -2.1, 2.54], "Si122": [-1.17, 3.5, -0.79], "Si133": [2.64, -2.62, 1.02], "Si114": [3.11, 2.58, 0.11], "Si105": [2.15, 0.79, 3.49]}}, "change of HSE06's formation energy in a cell of twice the area, eV": 0.0, "higher_forms_without_the_electronic_search": {"r²SCAN": [{"eV_higher": 3.2, "net_spin_moment_mu_B": 0, "new_bonds_angstrom": {"Y3–O196": 2.68, "Y9–O44": 2.72, "Y25–O72": 2.38, "O97–Si127": 1.73}, "broken_bonds_angstrom": {"Y11–O97": 3.25, "Y37–O44": 3.51}}]}}], "to_add_to_HSE06's_formation_energies_eV": {"with O from amorphous SiO₂ that is in equilibrium with the element Si": -4.29}, "agreement_of_the_functionals": {"formation_energies_of_one_sign": "3 of 3"}, "run_times": ["r²SCAN relaxation in our DFT code (205 atoms): 38 s on 16 vCPUs (AMD EPYC).", "search of the defect's forms with the learned potential PET-MAD, 2 runs (204 atoms): 129 to 243 s each on 16 vCPUs (AMD EPYC, Intel Xeon).", "r²SCAN single point with a search for lower states in our DFT code (205 atoms): 169 s on 16 vCPUs (AMD EPYC).", "r²SCAN rough single points on the proposed forms in our DFT code, 4 runs (204 atoms): 90 to 117 s each on 16 vCPUs (AMD EPYC 9755, Intel Xeon 6975P-C).", "r²SCAN relaxation in our DFT code, 17 runs (204 to 205 atoms): 10 to 22 s each on one H100.", "relaxations with a learned potential, and not DFT, 6 runs (204 atoms): 7 to 14 s each on one shared H100.", "r²SCAN single point with a search for lower states in our DFT code, 3 runs (204 atoms): 12 s each on one H100.", "HSE06 relaxation in our DFT code (205 atoms): 310 s on 16 vCPUs (AMD EPYC).", "HSE06 single point with a search for lower states in our DFT code (205 atoms): 32 s on one H200.", "HSE06 relaxation in our DFT code, 8 runs (204 to 410 atoms): 14 to 72 s each on one H100.", "HSE06 single point with a search for lower states in our DFT code, 6 runs (204 atoms): 31 to 127 s each on one H100.", "HISS single point with a search for lower states in our DFT code, 3 runs (204 atoms): 47 to 50 s each on one H100.", "HISS single point with a search for lower states in our DFT code (205 atoms): 56 s on one H200.", "TASK single point with a search for lower states in our DFT code, 3 runs (204 atoms): 13 to 14 s each on one H100.", "TASK single point with a search for lower states in our DFT code (205 atoms): 130 s on 16 vCPUs (AMD EPYC)."]}